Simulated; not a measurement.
{"formula": "CrWO4", "space_group": "Pc", "property": "effective masses", "method": {"name": "r²SCAN+U without spin–orbit coupling or phonons, as the bare bands' conductivity masses, averaged over each edge's carriers at 300 K", "program": "The DFT code and BoltzTraP2 26.3.1", "known_error": "We have no test on magnets, whose masses depend strongly on the functional and the U."}, "notes": ["A carrier's mass is the harmonic mean over directions.", "The distance to the next band is the least at one k-point, among the states within 0.1 eV of the edge.", "A density-of-states mass is that of one band with both spins which would hold as many carriers.", "Spin–orbit coupling on its heavy atoms can change the masses markedly.", "The moments are held in their order, which a real crystal may have lost at 300 K. Another order, even of nearly the same energy, can halve or double a heavy mass.", "These masses can depend strongly on the U, and with the same U two codes differed by a quarter in one of our tests. Real carriers in such a crystal may hop as small polarons, which are left out.", "Coordinates of k are in the reciprocal axes of the conventional cell.", "The remaining notes are on the crystal's structure and ground state.", "The gap in r²SCAN+U may be too narrow, but a U on Mo or W can also open a gap in a crystal that is really a metal.", "The magnetic orders were compared without spin–orbit coupling, which is strong on W, and can change which is lowest.", "r²SCAN+U can choose the wrong magnetic order, or give one to a crystal that really has none.", "With a U, an order of the d orbitals can distort a crystal far more than it really does."], "caution": "The crystal's structure or ground state is in some doubt; see the notes after the results.", "values": {"electron_mass_mₑ": 1.5, "electron_masses_by_direction_mₑ": {"at 19° from [101]": 1.1, "at 13° from [10−1]": 1.5, "along b": 2.9}, "electron_density_of_states_mass_mₑ": 3.2, "effective_density_of_conduction_states_at_300_K_per_cm3": 1.5e+20, "conduction_bottom_at": "near k = (0.29, 0, −0.26)", "distance_to_the_next_conduction_band_of_its_spin_eV": 0.0, "distance_to_the_conduction_bottom_of_the_other_spin_eV": 0.71, "hole_mass_mₑ": 2.1, "hole_masses_by_direction_mₑ": {"along a": 1.2, "along b": 2.4, "along c": 6.5}, "hole_density_of_states_mass_mₑ": 1.4, "effective_density_of_valence_states_at_300_K_per_cm3": 4.3e+19, "valence_top_at": "zone-boundary point k = (0, 0.5, 0)", "distance_to_the_next_valence_band_of_its_spin_eV": 0.11, "distance_to_the_valence_top_of_the_other_spin_eV": 2.55}, "structure": {"cell": {"a": 4.561, "b": 5.525, "c": 5.056, "beta": 90.84}, "sites": [["Cr", "2a", 0, 0.1465, 0], ["W", "2a", 0.4986, 0.3367, 0.5098], ["O", "2a", 0.2241, 0.1181, 0.3355], ["O", "2a", 0.2654, 0.3849, 0.8318], ["O", "2a", 0.7191, 0.38, 0.1716], ["O", "2a", 0.767, 0.1234, 0.6585]], "relaxed_in": "r²SCAN+U (U = 1 eV on Cr and 3 eV on W)", "starting_structure": "a calculated one from the Open Quantum Materials Database"}, "ground_state": {"method": "r²SCAN+U", "program": "dft", "energy_above_hull_meV_per_atom": 47, "magnetic_order": "ferromagnetic", "kind_of_order_is_decided_in_this_method": false}, "notes_on_the_results": {"notes": ["The remaining notes are on the crystal's structure and ground state.", "The crystal's structure is within 0.1 Å of space group P2/c.", "The crystal's relaxation began in space group P2/c with 12 atoms in the primitive cell, and didn't keep that symmetry.", "The crystal lies 47 meV per atom above another structure of this formula, one from the Materials Project in space group Cmmm.", "The magnetic order is undecided, since the lowest states are too close to rank with confidence.", "The gap depends on the order: in r²SCAN+U and on the same k-points, another state, with opposed spins and no net moment, has a gap that is 0.67 eV wider.", "A U works against bonds between atoms of Mo or W, and favours moments in their place. In this crystal, atoms of Mo or W have moments, and their polyhedra share edges or faces. Not all such neighbours really bond. But if these do, their moments, their couplings and the gap may be false, and a form with shorter bonds may be more stable. An oxide may also seem much more stable than it is: of 36 with such moments, the U lowered the energy above the hull in 28, and by over 100 meV per atom in 11."]}, "run_times": {"this_property": ["r²SCAN+U single point with band energies, 6 runs (12 atoms, 336 k-points, spin-polarised): from 19 s (bands at 126 k-points) to 66 s (bands at 288 k-points) on 16 vCPUs, summing to 3.5 min.", "BoltzTraP2, band interpolation and Boltzmann transport (12 atoms, 4 bands, 638 irreducible k-points): 9 s on 4 vCPUs (AMD EPYC).", "Together these used 56 vCPU-minutes."]}}